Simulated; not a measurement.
{"formula": "K3CuS2", "space_group": "R-3c", "property": "phonon spectrum", "method": {"name": "harmonic phonons by finite displacements in r²SCAN+rVV10", "program": "The DFT code for the forces and phonopy 4.13 for the interpolation, with our own scripts for the force constants and sums", "known_error": "In our tests of r²SCAN on insulators without moments, the highest optical frequency at Γ, without any longitudinal shift, was typically 1.3% from the measured one (91 crystals) and the entropy at 298 K 1.2% (62), with nine in ten within about 6 and 4%, but one soft polar mode was 30% too low."}, "notes": ["The force constants are from frozen waves at 4 distinct wavevectors, on a superlattice that is at least 15 Å across.", "The LO–TO splitting is from Born charges and ε∞ found by perturbation theory with r²SCAN.", "The optical frequencies at Γ are without the shift of the longitudinal modes.", "The sums over the modes are given whether or not the crystal survives to each temperature, and leave out anharmonicity and thermal expansion.", "An instability between the calculated wavevectors could be missed, as could a weak one to a uniform strain.", "The Debye temperature is that of a Debye spectrum with the same mean frequency, and can lie far from the usual one, which rests on the sound waves.", "The dispersion's lines are in the reciprocal axes of the conventional cell, and run from Γ up to the wave that doubles the primitive cell. A point with * is interpolated, which is least sure for the lowest branches, and can make a real mode imaginary. At ζ = 0 the longitudinal modes have their shift for that direction.", "Wavevectors q are in the reciprocal axes of the conventional cell.", "The remaining notes are on the crystal's structure and ground state.", "r²SCAN+rVV10 puts Cu's and Ag's filled d levels too high, so such a compound's gap is typically 0.6 to 1.1 eV too narrow, and can close."], "caution": "The crystal's structure or ground state is in some doubt; see the notes after the results.", "values": {"has_imaginary_modes": false, "highest_frequency_cm-1": 432, "optical_frequencies_at_gamma_cm-1": [77, 77, 84, 84, 92, 92, 92, 103, 103, 103, 108, 113, 118, 118, 119, 119, 124, 133, 133, 142, 146, 153, 153, 174, 174, 174, 174, 179, 179, 343, 346, 411, 418], "highest_longitudinal_frequency_at_gamma_cm-1": 432, "frequencies_at_zone_boundary_cm-1": {"q = (0, 1/2, 1)": [44, 52, 56, 58, 62, 65, 79, 87, 88, 90, 90, 96, 100, 107, 107, 116, 122, 122, 123, 127, 131, 136, 140, 153, 162, 167, 170, 178, 179, 182, 184, 184, 346, 350, 411, 421], "q = (1/2, 0, 1/2)": [46, 46, 50, 50, 66, 66, 84, 84, 90, 90, 95, 95, 108, 108, 114, 114, 120, 120, 127, 127, 131, 131, 141, 141, 165, 165, 167, 167, 177, 177, 200, 200, 346, 346, 416, 416], "q = (0, 0, 3/2)": [58, 58, 58, 58, 72, 72, 87, 87, 87, 87, 100, 100, 100, 100, 110, 110, 123, 123, 130, 130, 130, 130, 147, 147, 164, 164, 164, 164, 179, 179, 179, 179, 351, 351, 417, 417]}, "dispersion_cm-1": {"(ζ, 0, 0)": {"ζ = 0": [0, 0, 0, 77, 77, 84, 84, 92, 92, 92, 103, 103, 103, 108, 113, 118, 119, 119, 123, 124, 133, 135, 142, 146, 153, 153, 174, 174, 174, 175, 179, 224, 343, 346, 411, 418], "ζ = 3/4*": [39, 49, 54, 66, 67, 72, 85, 86, 89, 92, 93, 100, 100, 104, 104, 113, 121, 124, 127, 130, 131, 137, 142, 145, 161, 162, 168, 172, 177, 178, 184, 188, 348, 350, 412, 423], "ζ = 3/2": [44, 52, 56, 58, 62, 65, 79, 87, 88, 90, 90, 96, 100, 107, 107, 116, 122, 122, 123, 127, 131, 136, 140, 153, 162, 167, 170, 178, 179, 182, 184, 184, 346, 350, 411, 421]}, "(ζ, ζ, 0)": {"ζ = 0": [0, 0, 0, 77, 77, 84, 84, 92, 92, 92, 103, 103, 103, 108, 113, 118, 119, 119, 123, 124, 133, 135, 142, 146, 153, 153, 174, 174, 174, 175, 179, 224, 343, 346, 411, 418], "ζ = 1/3*": [38, 45, 51, 53, 62, 68, 84, 86, 89, 90, 95, 101, 103, 105, 108, 112, 120, 123, 126, 129, 132, 137, 138, 141, 160, 166, 170, 170, 181, 183, 185, 201, 345, 349, 412, 420], "ζ = 1/2": [44, 52, 56, 58, 62, 65, 79, 87, 88, 90, 90, 96, 100, 107, 107, 116, 122, 122, 123, 127, 131, 136, 140, 153, 162, 167, 170, 178, 179, 182, 184, 184, 346, 350, 411, 421]}, "(0, 0, ζ)": {"ζ = 0": [0, 0, 0, 77, 77, 84, 84, 92, 92, 92, 103, 103, 106, 108, 118, 118, 119, 119, 124, 133, 133, 142, 146, 148, 153, 153, 174, 174, 174, 174, 179, 179, 343, 346, 418, 432], "ζ = 3/4*": [28, 28, 63, 65, 77, 77, 84, 84, 94, 94, 99, 99, 104, 108, 108, 110, 122, 124, 124, 132, 132, 140, 144, 149, 158, 158, 170, 170, 176, 176, 179, 179, 349, 350, 413, 428], "ζ = 3/2": [58, 58, 58, 58, 72, 72, 87, 87, 87, 87, 100, 100, 100, 100, 110, 110, 123, 123, 130, 130, 130, 130, 147, 147, 164, 164, 164, 164, 179, 179, 179, 179, 351, 351, 417, 417]}}, "density_of_states": {"bin_width_cm-1": 25, "percent_of_modes": [0, 5, 11, 16, 18, 16, 11, 10, 1, 0, 0, 0, 0, 5, 0, 0, 5, 0]}, "mean_frequency_cm-1": 147, "mean_frequency_by_element_cm-1": {"K": 113, "Cu": 145, "S": 198}, "debye_temperature_of_the_mean_frequency_K": 282, "widest_gap_cm-1": 119, "branch_groups": [{"branches": 32, "range_cm-1": [0, 224], "kinetic_energy_percent": {"K": 56, "S": 28, "Cu": 16}}, {"branches": 2, "range_cm-1": [343, 351], "kinetic_energy_percent": {"S": 99}}, {"branches": 2, "range_cm-1": [411, 432], "kinetic_energy_percent": {"S": 54, "Cu": 46}}], "zero_point_energy_meV_per_atom": 27.3, "vibrational_free_energy_meV_per_atom": {"50 K": 26, "100 K": 21, "200 K": -3, "298 K": -37, "600 K": -187, "1000 K": -444}, "vibrational_entropy_J_per_K_mol_atoms": {"50 K": 5.4, "100 K": 15.2, "200 K": 29.2, "298 K": 38.4, "600 K": 55.3, "1000 K": 67.9}, "isochoric_heat_capacity_J_per_K_mol_atoms": {"50 K": 10.0, "100 K": 17.7, "200 K": 22.3, "298 K": 23.6, "600 K": 24.6, "1000 K": 24.8}, "isochoric_specific_heat_at_298_K_J_per_g_K": 0.578, "mean_on_site_force_constant_N_per_m": {"K": 33, "Cu": 132, "S": 98}, "rms_displacement_along_one_axis_at_298_K_Å": {"K": 0.161, "Cu": 0.143, "S": 0.149}, "rms_displacement_along_one_axis_at_0_K_Å": {"K": 0.067, "Cu": 0.054, "S": 0.063}, "rms_displacement_by_axis_at_298_K_Å": {"K": {"c": 0.165, "perpendicular to c": 0.16}, "Cu": {"c": 0.128, "perpendicular to c": 0.15}, "S": {"c": 0.128, "perpendicular to c": 0.158}}}, "structure": {"cell": {"a": 8.541, "c": 16.973}, "sites": [["K", "18e", 0.2798, 0, 0.25], ["Cu", "6b", 0, 0, 0], ["S", "12c", 0, 0, 0.1248]], "relaxed_in": "r²SCAN+rVV10", "starting_structure": "a calculated one, made by putting other elements into a structure from the Materials Project or the Crystallography Open Database and relaxing it with the learned potential PET-OMat"}, "ground_state": {"method": "r²SCAN+rVV10", "program": "dft", "energy_above_hull_meV_per_atom": 0, "magnetic_order": "none"}, "notes_on_the_results": {"notes": ["The zone's boundary is listed only where a wave doubles the cell. The softest mode there has 39% of its kinetic energy on Cu, 38% on K and 23% on S. Cu moves furthest.", "The remaining notes are on the crystal's structure and ground state.", "Learned potentials relaxed some other structures of this formula and put them higher, and DFT didn't calculate them, so one may still be lower."]}, "run_times": {"this_property": ["r²SCAN+rVV10 single point (12 atoms, 4×4×4 k-mesh): 10 s on 4 vCPUs (AMD EPYC).", "r²SCAN+rVV10 single point, 31 runs: from 8 s (12 atoms, 4×4×4 k-mesh) to 50 s (24 atoms, 32 k-points) on 16 vCPUs, summing to 8.6 min.", "r²SCAN DFPT permittivity and Born charges with their ground state (12 atoms, 50 k-points, further k-points of its own for the field's response): 17 s on 16 vCPUs (AMD EPYC).", "phonopy, phonon spectrum and thermal properties from given force constants (12 atoms): 2 s on 4 vCPUs (AMD EPYC).", "phonopy, phonon density of states from given force constants (12 atoms): 2 s on 4 vCPUs (AMD EPYC).", "phonopy, phonon dispersion from given force constants (12 atoms): 1 s on 4 vCPUs (AMD EPYC).", "Together these used 2.4 vCPU-hours."]}}